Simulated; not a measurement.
{"formula": "ScMgIrPd", "space_group": "P4mm", "property": "Mössbauer parameters", "of": {"nucleus": "193Ir"}, "method": {"name": "r²SCAN", "program": "dft", "known_error": "These runs use's own PAW data, which differ from the ground state's."}, "notes": ["Spin–orbit coupling is left out, which can move the gradients at and beside Ir. In our tests it moved some heavy elements' by next to nothing, and Bi's in Bi₂Se₃ by over half."], "structure": {"cell": {"a": 3.217, "c": 6.247}, "sites": [["Sc", "1a", 0, 0, 0], ["Mg", "1a", 0, 0, 0.4856], ["Ir", "1b", 0.5, 0.5, 0.2401], ["Pd", "1b", 0.5, 0.5, 0.7329]], "relaxed_in": "r²SCAN", "starting_structure": "a calculated one from the Open Quantum Materials Database"}, "values": {"sites": {"Ir": {"isomer_shift_mm_per_s": 0.63, "quadrupole_splitting_mm_per_s": -0.51, "Vzz_1e21_V_per_m2": -3.32, "asymmetry": 0, "Vzz_axis": "along c"}}}, "ground_state": {"method": "r²SCAN", "program": "dft", "energy_above_hull_meV_per_atom": 74, "magnetic_order": "none"}, "notes_on_the_results": {"notes": ["The parameters are for atoms at rest. Velocities are for the γ ray of 73 keV. The splitting has the sign of eQVzz, for the ground level's tabulated quadrupole moment Q of +751 mb (Stone, IAEA, INDC(NDS)-0833, 2021).", "By Löwdin's projections in the DFT code, Ir's d orbitals hold 8.32 electrons, and dxy + dx²−y² − (dxz + dyz)/2 − dz² is −0.09, with z along the axis of Vzz. These counts move charge from anions to cations, so they compare only between sites with like neighbours, and to about 0.03 electron. A positive imbalance makes Vzz more positive, but uneven p orbitals, which aren't counted, often outweigh it.", "The isomer shift is against Ir metal, from the density at the nucleus by a straight line that is fitted to the measured shifts of 7 sites. So few sites make the known error itself unsure, and five of them are complex ions, which we calculated in salts of our own choice."]}, "run_times": {"this_property": ["r²SCAN single point with electric field gradients (4 atoms, 15,552 k-points): 1.9 min on 4 vCPUs (Intel Xeon).", "r²SCAN single point with electric field gradients on a coarser k-mesh as a check (4 atoms, 5,832 k-points): 2.4 min on 4 vCPUs (Intel Xeon).", "r²SCAN single point (4 atoms, 3,150 k-points): 22 s on 4 vCPUs (AMD EPYC).", "Together these used 18 vCPU-minutes."]}}